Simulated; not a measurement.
{"formula": "Ca2BiAlO6", "space_group": "P2_1/c", "property": "relaxed structure and formation energy", "method": {"name": "r²SCAN", "program": "dft", "known_error": "On oxides and halides in our tests, it missed measured formation enthalpies by 0.07 eV per atom and volumes by 1% on average. Its competing phases and elements may have used any of our builds. Put on one zero, their energies agreed within 0.13 meV per atom in nine of ten, but about one magnetic run in fifty ended in another state."}, "notes": ["A learned potential took the relaxation's first steps, and DFT finished it. No distortion of lower symmetry was looked for, except any that an order of spins or orbitals brings, so the crystal may be unstable against one.", "The values with spin–orbit coupling rest on a further run, with no atom moved. All the others leave it out. In our tests on four compounds of Pb, formation energies lay 0.12 eV per atom below measured enthalpies on average without the coupling, and 0.03 below with it.", "The hull is built from a list of measured and predicted phases of these elements, in the same method. Most of those were relaxed by a learned potential and then loosely by DFT, which in a few left the potential's cell as it was.", "Without spin–orbit coupling, which lowers free atoms of Tl, Pb, Bi and Po, the cohesive energy is too high.", "A label such as O1 counts that element's sites, in the structure's order.", "The formation energy is relative to fcc Ca, rhombohedral Bi, fcc Al and O₂ molecules.", "Our list of phases has no other structure of this formula, so none was compared.", "The gap in r²SCAN is typically 20 to 30% too narrow, by our tests."], "values": {"formation_energy_eV_per_atom": -2.507, "energy_above_hull_meV_per_atom": 16, "cohesive_energy_eV_per_atom": 5.22, "band_gap_eV": 2.31, "gap_is_direct": false, "least_direct_gap_eV": 2.44, "density_g_per_cm3": 5.84, "volume_Å3_per_atom": 11.72, "magnetic_order": "none", "formation_energy_with_spin_orbit_eV_per_atom": -2.46, "band_gap_with_spin_orbit_eV": 2.34, "least_direct_gap_with_spin_orbit_eV": 2.46, "dimensions_of_bonding": 3, "is_polar": false, "nearest_neighbours_Å": {"Al–O": 1.93, "Bi–O": 2.09, "Ca–O": 2.33}, "neighbours": {"Ca": "8 O at 2.33 to 2.75 Å [2 more O at 3.19 to 3.29 Å]", "Bi": "6 O (2 at 2.09 and 4 at 2.10 Å) [BiO₆ octahedron]", "Al": "6 O at 1.93 Å [AlO₆ octahedron]", "O1": "1 Al at 1.93 Å, 1 Bi at 2.10 Å and 2 Ca at 2.33 and 2.40 Å", "O2": "1 Al at 1.93 Å, 1 Bi at 2.09 Å and 3 Ca (1 at 2.34, 1 at 2.59 and 1 at 2.75 Å)", "O3": "1 Al at 1.93 Å, 1 Bi at 2.10 Å and 3 Ca (1 at 2.35, 1 at 2.59 and 1 at 2.72 Å)"}, "shortest_distances_of_other_pairs_Å": {"Ca–Al": 3.16, "Ca–Bi": 3.17, "Ca–Ca": 3.79, "Bi–Al": 3.88}, "lowest_mixture_of_other_formulas": [{"formula": "Ca4Bi2O9", "space_group": "P2_1/c", "share_of_atoms": 0.375, "formation_energy_eV_per_atom": -2.258, "structure_is_by_analogy": true}, {"formula": "CaAl2O4", "space_group": "P2_1/m", "share_of_atoms": 0.35, "formation_energy_eV_per_atom": -3.327, "structure_is_from": "the Materials Project"}, {"formula": "Ca2Bi2O7", "space_group": "Imma", "share_of_atoms": 0.275, "formation_energy_eV_per_atom": -1.86, "structure_is_by_analogy": true}], "energy_above_that_mixture_meV_per_atom": 16}, "structure": {"cell": {"a": 5.437, "b": 5.564, "c": 9.443, "beta": 124.83}, "sites": [["Ca", "4e", 0.2639, 0.0507, 0.751], ["Bi", "2a", 0, 0, 0], ["Al", "2d", 0.5, 0, 0.5], ["O", "4e", 0.1679, 0.0305, 0.2618], ["O", "4e", 0.2614, 0.694, 0.048], ["O", "4e", 0.3599, 0.2152, 0.0502]], "relaxed_in": "r²SCAN", "before_relaxation": {"source": "a calculated one from the Alexandria database", "space_group": "P2_1/c", "cell": {"a": 5.508, "b": 5.64, "c": 9.571, "beta": 124.77}, "sites": [["Ca", "4e", 0.2646, 0.0516, 0.7511], ["Bi", "2a", 0, 0, 0], ["Al", "2d", 0.5, 0, 0.5], ["O", "4e", 0.1658, 0.0343, 0.2634], ["O", "4e", 0.2633, 0.6915, 0.0498], ["O", "4e", 0.3651, 0.2159, 0.0526]]}}, "notes_on_the_results": {"notes": ["Through its 8 O, Ca shares faces with 1 Bi and 1 Al, edges with 4 Ca, 2 Bi and 2 Al, and corners with 6 Ca, 1 Bi and 1 Al. Through its 6 O, Bi shares faces with 2 Ca, edges with 4 Ca, and corners with 2 Ca and 6 Al. Through its 6 O, Al shares faces with 2 Ca, edges with 4 Ca, and corners with 2 Ca and 6 Bi.", "No moments survive from a start with parallel spins.", "The band gap is indirect, from the zone-boundary point k = (0.5, 0.5, −0.5) to Γ. The least direct gap lies at Γ. Here k is in the reciprocal axes of the conventional cell."]}, "run_times": {"relaxation_and_ground_state": ["The learned potential PET-MAD, first guess at the structure, which DFT may not use (20 atoms): 13 s on 4 vCPUs (AMD EPYC).", "r²SCAN single point, 2 runs (20 atoms): 12 s (24 k-points) and 14 s (36 k-points, spin-polarised) on 4 vCPUs (AMD EPYC).", "r²SCAN single point (20 atoms, 168 k-points): 13 s on 16 vCPUs (AMD EPYC).", "r²SCAN relaxation (20 atoms, 36 k-points, 4 steps): 8 s on 16 vCPUs (AMD EPYC).", "r²SCAN single point with band energies (20 atoms, 36 k-points, bands at 97 k-points): 12 s on 16 vCPUs (AMD EPYC).", "r²SCAN single point with band energies (20 atoms, 36 k-points, bands at 25 k-points): 20 s on 4 vCPUs (AMD EPYC).", "r²SCAN+SOC single point with band energies (20 atoms, 24 k-points, bands at 14 k-points): 16 s on 16 vCPUs (AMD EPYC).", "Together these used 17 vCPU-minutes."]}}